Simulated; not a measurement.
{"formula": "Ce3NiGe2", "space_group": "Pnma", "property": "orbital make-up of the electronic states", "method": {"name": "r²SCAN, with Löwdin's projections of the states", "program": "our DFT code", "known_error": "In our tests on 61 crystals, our DFT code and VASP agreed within 0.05 eV on a centre and 1 point on a share nine times in ten, but another choice of orbitals often changes a share by 10 to 60% of itself, and typically moves a centre by 0.1 eV, or by 0.3 for an early metal's d and 0.7 for a metal's p."}, "notes": ["Our DFT code projects the states on free atoms' orbitals, made orthogonal by Löwdin's method, and our own script averages over energy, so counts and shares are approximate.", "A shell's centre is the mean energy of the middle 80% of its filled states, over all its element's atoms, and its marks are the means around their 10% and 90% points. Its count includes its share of the bonds, so a formally empty shell has one too.", "Energies are from the Fermi level, and states are counted down to −12 eV, or −17 for Ce 5d, Ge 4s and Ge 4p. A shell may have gaps between its marks, so its centre is a mean and needn't be a level. Weight in a distant band can pull a mark far out, and the centre too.", "Densities of states are of both spins, and are converged to about 5%, except beside narrow peaks and in dips. Those at the Fermi level are averaged over about 0.1 eV, so beside a steep edge they take in its tail.", "The rest of the states lies in shells that aren't named, such as most elements' outer s, or in no orbital, as between the atoms. Most metals' empty p shells aren't projected on, so their neighbours' counts and shares take in part of that weight.", "The d shell of Ce is wide enough to take in part of the neighbours' states, so its weight in the filled states and at the Fermi level can be too high.", "These states are calculated without spin–orbit coupling, which would split Ce 4f.", "The remaining notes are on the crystal's structure and ground state.", "r²SCAN leaves the 4f electron of trivalent Ce at the Fermi level, which can make an insulator a metal. A partly filled 4f shell has several states in r²SCAN, and a calculation can end in one that is up to 0.1 eV per atom above the lowest.", "r²SCAN can give a metal moments that are too large, or that the real one lacks, and can choose the wrong order."], "structure": {"cell": {"a": 11.859, "b": 4.259, "c": 11.662}, "sites": [["Ce", "4c", 0.0552, 0.25, 0.1266], ["Ce", "4c", 0.2166, 0.25, 0.8032], ["Ce", "4c", 0.3814, 0.25, 0.0563], ["Ni", "4c", 0.1273, 0.25, 0.3688], ["Ge", "4c", 0.3014, 0.25, 0.4965], ["Ge", "4c", 0.4754, 0.25, 0.8144]], "relaxed_in": "r²SCAN", "starting_structure": "a calculated one from the Materials Project"}, "values": {"filled_shells": {"Ce 5d": {"electrons_per_atom": 2.2, "centre_eV": -1.98, "lower_mark_eV": -6.2, "upper_mark_eV": -0.5}, "Ce 4f": {"electrons_per_atom": 1.1, "centre_eV": -0.44, "lower_mark_eV": -1.5, "upper_mark_eV": -0.1}, "Ni 3d": {"electrons_per_atom": 8.8, "centre_eV": -2.07, "lower_mark_eV": -2.8, "upper_mark_eV": -1.0}, "Ge 4s": {"electrons_per_atom": 1.3, "centre_eV": -8.19, "lower_mark_eV": -8.7, "upper_mark_eV": -6.6}, "Ge 4p": {"electrons_per_atom": 3.0, "centre_eV": -1.97, "lower_mark_eV": -3.5, "upper_mark_eV": -0.7}}, "states_at_the_fermi_level_per_eV_per_atom": 0.83, "mean_states_per_eV_per_atom_in_ranges_from_the_fermi_level": {"−1.5 to 0 eV": 1.18, "−0.3 to 0 eV": 1.06, "0 to 0.3 eV": 0.93, "0 to 1.5 eV": 3.31}, "shares_at_the_fermi_level_percent": {"Ce 4f": 61, "Ce 5d": 24, "Ge 4p": 6, "Ni 3d": 5, "the rest": 4}, "states_at_the_fermi_level_per_eV_per_atom_of_its_element": {"Ce 5d": 0.39, "Ce 4f": 1.02, "Ni 3d": 0.27, "Ge 4s": 0.006, "Ge 4p": 0.14}}, "ground_state": {"method": "r²SCAN", "program": "our DFT code", "energy_above_hull_meV_per_atom": 0, "magnetic_order": "ferromagnetic"}, "notes_on_the_results": {"notes": ["Within 1.5 eV of the Fermi level the density of states, per eV and atom and averaged over about 0.1 eV, is highest (6.99) at +1.40 eV. Within 1.5 eV of the Fermi level it is lowest (0.83) at the Fermi level."]}, "run_times": {"this_property": ["Our DFT code, r²SCAN single point with density of states, with its SCF unconverged (24 atoms, 72 k-points, 576-point k-mesh for the density of states, spin-polarised): 5.5 min on 16 vCPUs (AMD EPYC).", "Our DFT code, r²SCAN single point with density of states (24 atoms, 72 k-points, 576-point k-mesh for the density of states, spin-polarised): 13 min on 32 vCPUs (AMD EPYC).", "Together these used 8.4 vCPU-hours."]}}